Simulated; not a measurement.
{"formula": "BaInGe", "space_group": "P3m1", "property": "Bader charges", "method": {"name": "r²SCAN, with Bader's analysis of the density", "program": "our DFT code", "known_error": "In our tests on over 100 crystals, our DFT code's and VASP's mean charges of an element differed by 0.01 e in the median, and by about 0.3 e at most, in perchlorates, where our DFT code's match a calculation with all the electrons."}, "notes": ["A Bader charge is not an oxidation state: in a salt it's usually smaller, and in an alloy it also counts how the atoms share the space.", "Our own script averages the atoms' charges, and gives any maximum of the density on a bond between two like atoms of a non-metal or metalloid to those atoms.", "Electrons between the atoms, as in an electride, count as an atom's unless the density has a maximum there."], "caution": "The crystal's structure or ground state is in some doubt; see the notes after the results.", "values": {"mean_charges_e": {"Ba": 1.23, "In": -0.26, "Ge": -0.97}, "mean_basin_volumes_Å3": {"Ba": 30.1, "In": 32.1, "Ge": 33.0}}, "structure": {"cell": {"a": 4.583, "c": 5.236}, "sites": [["Ba", "1a", 0, 0, 0], ["In", "1b", "1/3", "2/3", 0.4586], ["Ge", "1c", "2/3", "1/3", 0.578]], "relaxed_in": "r²SCAN", "starting_structure": "a calculated one from the Materials Project"}, "ground_state": {"method": "r²SCAN", "program": "our DFT code", "energy_above_hull_meV_per_atom": 31, "magnetic_order": "none"}, "notes_on_the_results": {"notes": ["The remaining notes are on the crystal's structure and ground state.", "Another structure of this formula, one built by analogy with a form of BaGaGe, in space group P6_3/mmc, lies 12 meV per atom below the crystal."]}, "run_times": {"this_property": ["Our DFT code, r²SCAN single point with Bader charges (3 atoms, 2,250 k-points): 22 s on 4 vCPUs (AMD EPYC)."]}}